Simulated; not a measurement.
{"fragment": "AlCl3", "formula": "AlCl3", "face": "θ-CuAl₂(001)", "about": "Part of a network of reactions for the thermal atomic layer deposition of CuAl2 on itself. The slab was cut from the crystal at rev-vdW-DF2's lattice (a = 6.044, c = 4.870 Å), and is 7.1 Å thick, with its lowest 55% of atoms held and Al outermost. In rev-vdW-DF2 it had the lowest surface energy of 29 endings of 9 low-index faces that aren't polar, each in its smallest cell, at chemical potentials midway between those of the film's equilibria with its two neighbouring solids. In rev-vdW-DF2's tests of this slab with Cl, CO and an adatom, a finer k-mesh than the energies' moved an energy of adsorption by up to 0.07 eV (5.8%), a wider cell (where the site was the same) by 0.02 eV (1.8%), and more held layers by 0.10 eV (8.0%), where the percentages are of those energies' mean size. The film is taken to be this form of the crystal, though it may grow in another, or be amorphous.", "method": "Plane-wave PAW DFT. rev-vdW-DF2 made the structures and vibrations, from starts that learned potentials proposed, and r²SCAN+rVV10, optB88-vdW and RPBE are single points on those structures. optB88-vdW is close kin to rev-vdW-DF2, so their agreement shows little, and RPBE has no dispersion, so it binds large fragments too weakly. A star marks what is adsorbed. Each fragment is alone in its cell on a clean face, where a film that grows is crowded and rough. Energies are electronic, with no zero-point energy unless they say so. The slab is Al64Cu24, with its lowest 48 atoms held, in a cell of 1.46 nm² by 25 Å, with a dipole correction. Its k-mesh is 3×3 for structures and 3×3 for energies, which are extrapolated from a Gaussian smearing of 0.2 eV. Each energy had a search for lower electronic states. rev-vdW-DF2's also tested for a magnet, and the other methods have spin only where it found one. Free molecules and solids were relaxed in rev-vdW-DF2 too, in cells and meshes of their own, and each method has one cutoff for them and the slab. Atoms count as bonded within 1.22 times the sum of their covalent radii plus 0.1 Å, and hollows of different stacking aren't told apart. Wavenumbers are with the slab held still, so by the reduced mass the stretch of a bond to one of its atoms is too low, by up to about half where that atom is much the lighter.", "search": "The learned potential PET-MAD relaxed 112 starts, which were made by bringing the free molecule down onto the face, and as that could put its centre on the slab, 48 more that were docked. It then tried 64 changes to the lowest. Another learned potential relaxed 144 more starts. DFT relaxed 5 of the proposed structures.", "known_errors": ["Against 9 binding energies of H, O and small molecules on Ru, Rh and Ir, derived from measurements, the mean absolute error was 0.33 eV (29% of the mean size) in rev-vdW-DF2, 0.49 (43%) in r²SCAN+rVV10, 0.33 (29%) in optB88-vdW and 0.29 (25%) in RPBE. In rev-vdW-DF2, all of them were too strong. RPBE's error is mostly that of NH₃ and two alkanes, which it binds too weakly or not at all. In rev-vdW-DF2, 7 differences between them of over 0.2 eV (0.61 on average) were 25% off, and 100% had the right sign. So rev-vdW-DF2 missed our pass mark (0.2 eV and 25%, with differences under 50% off and 85% right in sign). Trends between faces are barely tested. No measured case had a halogen, a precursor or a large ligand, or was on Mo or a compound.", "In all 26 whole reactions that were checked against tabulated enthalpies (of metal halides, carbonyls and RuO₄), all four methods put the way from the gaseous precursor to the film too far uphill, by a mean 1.6 to 1.9 eV a molecule (47% to 57% of the mean size). Their spread doesn't show this error, and how it's shared among the steps is unknown.", "A random 75 early fragments were searched again, about three times as hard and from another seed. In rev-vdW-DF2 that found a state over 0.1 eV lower (3% of a mean formation energy) in 6 of them, by at most 0.8 eV. The larger ones among them had had about 50 to 65 starts on PET-MAD, where later ones have 112."], "adsorption_energy_eV": {"reaction": "AlCl3(g) → AlCl3*", "rev-vdW-DF2": -1.83, "r²SCAN+rVV10": -1.8, "optB88-vdW": -1.92, "RPBE": -1.13, "range": "0.79 eV, 47% of their mean size (0.12 eV without RPBE)", "signs": "agree"}, "formation_energy_eV": {"reaction": "Al(solid) + 3 HCl(g) → AlCl3* + 1.5 H2(g)", "rev-vdW-DF2": -4.83, "r²SCAN+rVV10": -4.93, "optB88-vdW": -5.21, "RPBE": -4.02, "range": "1.19 eV, 25% of their mean size (0.38 eV without RPBE)", "signs": "agree"}, "desorption": {"about": "Whole, by detailed balance with an ideal gas, assuming that every collision sticks with no barrier, on 15 sites a nm². It may react sooner. The adsorbate's atoms vibrate harmonically on a rigid slab, with imaginary modes and those under 50 cm⁻¹ raised to that, which understates the entropy of what is loosely bound.", "°C": [200, 300, 400], "rev-vdW-DF2_zero_point_change_on_adsorbing_eV": 0.01, "free_energy_of_adsorption_at_10_Pa_eV": {"rev-vdW-DF2": [-0.59, -0.35, -0.1], "r²SCAN+rVV10": [-0.57, -0.32, -0.08], "optB88-vdW": [-0.68, -0.44, -0.2], "RPBE": [0.11, 0.36, 0.6]}, "log10_rate_constant_per_s": {"rev-vdW-DF2": [-2.4, 0.8, 3.0], "r²SCAN+rVV10": [-2.2, 1.0, 3.2], "optB88-vdW": [-3.4, -0.1, 2.3], "RPBE": [5.0, 6.9, 8.2], "range": [8.4, 7.0, 5.9], "range_without_RPBE": [1.2, 1.1, 0.9]}}, "in_rev-vdW-DF2": {"bonded": "Al to 1 Al; Cl to 1 Al (×2)", "bonds_to_the_slab_Å": {"Al1–Al(s)": [2.54], "Cl3–Al(s)": [2.42], "Cl4–Al(s)": [2.41]}, "own_bonds_Å": {"Al1–Cl2": 2.12, "Al1–Cl3": 2.32, "Al1–Cl4": 2.33}, "bader_charge_e": -1.27, "bader_charges_e": {"Al1": 1.28, "Cl2": -0.81, "Cl3": -0.88, "Cl4": -0.87}, "work_function_eV": {"clean": 4.06, "with_it": 4.76}, "largest_move_of_a_slab_atom_Å": 0.36, "wavenumbers_cm-1": "45 49 58 80 117 122 165 168 205 304 321 507", "poses_and_their_eV_above_it_on_the_structures_mesh": [["Al to 1 Al; Cl to 1 Al (×2)", 0.0], ["Al to 3 Al; Cl to 1 Al (×2)", 0.02], ["Al to 2 Al; Cl to 1 Al (×2)", 0.05], ["Al to 4 Al and 1 Cu; Cl to 1 Al (×2)", 0.25]], "structure_Å": "Al1 0.00 0.00 2.58; Cl2 -0.60 -0.75 4.47; Cl3 -0.53 2.26 2.58; Cl4 2.33 0.07 2.62; Al(s) -0.30 -0.89 0.22; Al(s) -1.09 2.11 0.23; Al(s) 2.83 0.10 0.26"}, "run_times": ["a search for a fragment's poses with the learned potential PET-MAD (92 atoms): 775 s on 16 vCPUs (AMD EPYC).", "relaxations with a learned potential, and not DFT (92 atoms): 15 s on one shared H100.", "rev-vdW-DF2 relaxation of a slab, 6 runs (88 to 92 atoms): 45 to 215 s each on 16 vCPUs (AMD EPYC).", "rev-vdW-DF2 single point on a slab, with a search for lower electronic states, 4 runs (88 to 92 atoms): 29 to 324 s each on 16 vCPUs (AMD EPYC).", "r²SCAN+rVV10 single point on a slab, with a search for lower electronic states, 2 runs (88 to 92 atoms): 112 to 149 s each on 16 vCPUs (AMD EPYC).", "optB88-vdW single point on a slab, with a search for lower electronic states, 2 runs (88 to 92 atoms): 32 to 60 s each on 16 vCPUs (AMD EPYC).", "RPBE single point on a slab, with a search for lower electronic states, 2 runs (88 to 92 atoms): 34 to 46 s each on 16 vCPUs (AMD EPYC).", "rev-vdW-DF2 force constants of an adsorbate by finite differences in the DFT code (92 atoms): 684 s on 16 vCPUs (AMD EPYC)."]}